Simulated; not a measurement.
{"formula": "KHgCoCl6", "space_group": "C2", "property": "relaxed structure and formation energy", "method": {"name": "r²SCAN+U+rVV10 (U = 2.3 eV on Co)", "program": "dft", "known_error": "On oxides and halides with a U in our tests, it missed measured formation enthalpies by 0.03 eV per atom and volumes by 2% on average. Its competing phases and elements may have used any of our builds. Put on one zero, their energies agreed within 0.13 meV per atom in nine of ten, but about one magnetic run in fifty ended in another state."}, "notes": ["A learned potential took the relaxation's first steps, and DFT finished it. No distortion of lower symmetry was looked for, except any that an order of spins or orbitals brings, so the crystal may be unstable against one.", "The values with spin–orbit coupling rest on a further run, with no atom moved and the spins started along c. All the others leave it out.", "The hull is built from a list of measured and predicted phases of these elements, in the same method. Most of those were relaxed by a learned potential and then loosely by DFT, which in a few left the potential's cell as it was.", "The energies of the metals with a U, and of O₂, F₂ and Cl₂, each have a shift that is fitted to measured formation enthalpies.", "A label such as Cl1 counts that element's sites, in the structure's order.", "The formation energy is relative to bcc K, solid Hg, Co's fitted energy and Cl₂'s fitted energy.", "Our list of phases has no other structure of this formula, so none was compared.", "Its gap is called direct or indirect in the zone of the magnetic cell, which is twice as large as the crystal's primitive cell and folds its bands.", "In our tests on five chlorides and bromides, the gap in r²SCAN with a U was up to 1.5 eV too narrow.", "r²SCAN+U+rVV10 can choose the wrong magnetic order, or give one to a crystal that really has none."], "caution": "Some of these results are doubtful; see the notes after them.", "structure": {"cell": {"a": 5.129, "b": 15.742, "c": 6.99, "beta": 106.19}, "sites": [["K", "2a", 0, 0, 0], ["Hg", "2b", 0, 0.3332, 0.5], ["Co", "2b", 0, 0.592, 0.5], ["Cl", "4c", 0.1266, 0.5026, 0.296], ["Cl", "4c", 0.1004, 0.8286, 0.25], ["Cl", "4c", 0.1645, 0.1587, 0.304]], "relaxed_in": "r²SCAN+U+rVV10 (U = 2.3 eV on Co)", "before_relaxation": {"source": "a calculated one from the Alexandria database", "space_group": "C2", "cell": {"a": 5.715, "b": 16.301, "c": 6.956, "beta": 105.1}, "sites": [["K", "2a", 0, 0, 0], ["Hg", "2b", 0, 0.3273, 0.5], ["Co", "2b", 0, 0.5809, 0.5], ["Cl", "4c", 0.1228, 0.4992, 0.2932], ["Cl", "4c", 0.1501, 0.8252, 0.2417], ["Cl", "4c", 0.2002, 0.1512, 0.3209]]}}, "values": {"formation_energy_eV_per_atom": -1.045, "energy_above_hull_meV_per_atom": 89, "band_gap_eV": 1.31, "gap_is_direct": false, "least_direct_gap_eV": 1.34, "density_g_per_cm3": 3.13, "volume_Å3_per_atom": 30.11, "magnetic_order": "antiferromagnetic", "kind_of_order_is_decided_in_this_method": true, "net_moment_μB_per_formula_unit": 0.0, "formation_energy_with_spin_orbit_eV_per_atom": -1.045, "band_gap_with_spin_orbit_eV": 1.3, "dimensions_of_bonding": 2, "is_polar": true, "nearest_neighbours_Å": {"Co–Cl": 2.15, "Hg–Cl": 2.29, "K–Cl": 3.18}, "neighbours": {"K": "8 Cl at 3.18 to 3.30 Å [KCl₈ cube]", "Hg": "4 Cl (2 at 2.29 and 2 at 3.17 Å, the nearest two 176° apart) [HgCl₄, with angles of 66, 86, 97 and 176°; 2 more Cl at 3.28 Å]", "Co": "4 Cl (2 at 2.15 and 2 at 2.22 Å) [CoCl₄ tetrahedron, angles 102 to 122°]", "Cl1": "1 Co at 2.22 Å, 1 Hg at 3.17 Å and 2 K at 3.19 and 3.30 Å", "Cl2": "1 Hg at 2.29 Å and 1 K at 3.18 Å", "Cl3": "1 Co at 2.15 Å and 1 K at 3.24 Å"}, "shortest_distances_of_other_pairs_Å": {"K–Co": 3.99}, "lowest_mixture_of_other_formulas": [{"formula": "CoCl2", "space_group": "R-3m", "share_of_atoms": 0.333, "formation_energy_eV_per_atom": -1.06, "structure_is_from": "the Materials Project"}, {"formula": "KHg5Cl11", "space_group": "C2/m", "share_of_atoms": 0.236, "formation_energy_eV_per_atom": -0.954, "structure_is_from": "the Materials Project"}, {"formula": "KCl3", "space_group": "Pnma", "share_of_atoms": 0.222, "formation_energy_eV_per_atom": -1.197, "structure_is_from": "our own calculations"}, {"formula": "KHgCl3", "space_group": "Pnma", "share_of_atoms": 0.208, "formation_energy_eV_per_atom": -1.391, "structure_is_by_analogy": true}], "energy_above_that_mixture_meV_per_atom": 89}, "notes_on_the_results": {"notes": ["Through its 4 Cl, Hg shares an edge with 1 Co. Through its 4 Cl, Co shares an edge with 1 Hg. That count leaves out K.", "The strongest bonds, judged by their lengths, form layers, and the shortest contact between those is Hg–Cl at 3.28 Å.", "Occupations of the d shells' natural orbitals, out of 1 for each spin, with U = 2.3 eV on Co: Co, majority 1.00 × 5 and minority 1.00, 0.41, 0.32, 0.21, 0.18.", "The electrons with a U may settle in several states, and this is the lowest that a search found in this cell."]}, "run_times": {"relaxation_and_ground_state": ["The learned potential PET-OMat, first guess at the structure, which DFT may not use (9 atoms): 8 s on 4 vCPUs (AMD EPYC).", "r²SCAN+U+rVV10 single point, 13 runs: from 9 s (9 atoms, 24 k-points, light settings) to 74 s (9 atoms, 36 k-points, spin-polarised) on 4 vCPUs (Intel Xeon), summing to 7.6 min.", "r²SCAN+U+rVV10 single point, 6 runs (spin-polarised, light settings): from 14 s (18 atoms, 12 k-points) to 51 s (18 atoms, 40 k-points) on 16 vCPUs, summing to 2.4 min.", "r²SCAN+U+rVV10 search for the lowest filling of the orbitals, 2 runs (spin-polarised, light settings): 67 s (18 atoms, 5 k-points) and 7.7 min (9 atoms, 12 k-points) on 4 vCPUs (Intel Xeon).", "r²SCAN+U+rVV10 relaxation, 4 runs (spin-polarised): from 15 s (9 atoms, 36 k-points, 2 steps) to 72 s (9 atoms, 160 k-points, 2 steps) on 16 vCPUs (Intel Xeon), summing to 2.7 min.", "r²SCAN+U+rVV10 single point with band energies, 4 runs (18 atoms, spin-polarised): from 13 s (12 k-points, bands at 11 k-points) to 68 s (80 k-points, bands at 49 k-points) on 16 vCPUs (Intel Xeon), summing to 2.9 min.", "r²SCAN+U+rVV10+SOC single point with band energies (18 atoms, 12 k-points, bands at 11 k-points): 54 s on 16 vCPUs (Intel Xeon).", "Together these used 3.5 vCPU-hours."]}}